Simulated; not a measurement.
{"formula": "Rb2TeS4", "space_group": "C2/m", "property": "electric field gradients and quadrupole couplings", "method": {"name": "r²SCAN+rVV10", "program": "dft", "known_error": "In our tests on 74 crystals, 83 quadrupole couplings of various elements lay typically 10% from the measured ones, and within 25% four times in five, though small ones can be far off."}, "notes": ["The gradients are for atoms at rest. Vzz is the tensor's principal value of largest size. A coupling is the size of eQVzz/h, for the isotope's tabulated quadrupole moment Q (Stone, IAEA, INDC(NDS)-0833, 2021).", "Spin–orbit coupling is left out, which can move the gradients at and beside Te. In our tests it moved some heavy elements' by next to nothing, and Bi's in Bi₂Se₃ by over half.", "The remaining notes are on the crystal's structure and ground state.", "The gap in r²SCAN+rVV10 is typically 20 to 30% too narrow, by our tests."], "values": {"sites": {"Rb": {"Vzz_1e21_V_per_m2": -2.53, "asymmetry": 0.32, "Vzz_axis": "along a", "isotope": "87Rb", "quadrupole_coupling_size_MHz": 8.18, "highest_NQR_line_MHz": 4.16}, "Te": {"Vzz_1e21_V_per_m2": -109, "asymmetry": 0.06}, "S": {"Vzz_1e21_V_per_m2": 23.0, "asymmetry": 0.69, "isotope": "33S", "quadrupole_coupling_size_MHz": 38.6, "highest_NQR_line_MHz": 20.8}}}, "structure": {"cell": {"a": 10.8, "b": 8.146, "c": 4.997, "beta": 113.5}, "sites": [["Rb", "4i", 0.3228, 0, 0.6883], ["Te", "2a", 0, 0, 0], ["S", "8j", 0.0732, 0.2376, 0.7118]], "relaxed_in": "r²SCAN+rVV10", "starting_structure": "a calculated one, made by putting other elements into a structure from the Materials Project or the Crystallography Open Database and relaxing it with the learned potential PET-OMat"}, "ground_state": {"method": "r²SCAN+rVV10", "program": "dft", "energy_above_hull_meV_per_atom": 0, "magnetic_order": "none"}, "run_times": {"this_property": ["r²SCAN+rVV10 single point with electric field gradients (7 atoms, 196 k-points): 26 s on 4 vCPUs (Intel Xeon)."]}}